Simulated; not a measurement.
{"formula": "GaP", "space_group": "F-43m", "property": "Bader charges", "method": {"name": "r²SCAN, with Bader's analysis of the density", "program": "our DFT code", "known_error": "In our tests on over 100 crystals, our DFT code's and VASP's mean charges of an element differed by 0.01 e in the median, and by about 0.3 e at most, in perchlorates, where our DFT code's match a calculation with all the electrons."}, "notes": ["A Bader charge is not an oxidation state: in a salt it's usually smaller, and in an alloy it also counts how the atoms share the space.", "Our own script averages the atoms' charges, and gives any maximum of the density on a bond between two like atoms of a non-metal or metalloid to those atoms.", "The remaining notes are on the crystal's structure and ground state.", "The gap in r²SCAN is typically 20 to 30% too narrow, by our tests."], "values": {"mean_charges_e": {"Ga": 0.91, "P": -0.91}, "mean_basin_volumes_Å3": {"Ga": 14.8, "P": 25.7}}, "structure": {"cell": {"a": 5.451}, "sites": [["Ga", "4a", 0, 0, 0], ["P", "4c", 0.25, 0.25, 0.25]], "relaxed_in": "r²SCAN", "starting_structure": "a measured one from the Crystallography Open Database"}, "ground_state": {"method": "r²SCAN", "program": "our DFT code", "energy_above_hull_meV_per_atom": 0, "magnetic_order": "none"}, "run_times": {"this_property": ["Our DFT code, r²SCAN single point with Bader charges (2 atoms, 1,024 k-points): 3 s on 4 vCPUs (AMD EPYC)."]}}